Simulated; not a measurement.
{"material": "amorphous C₅₈H₃₂B₁₀ at 2.536 g/cm³", "nominal_atomic_percent": {"B": 10.0, "C": 58.0, "H": 32.0}, "how_its_cells_were_made": "Learned potentials (NEPs) cooled 6 melts of about 129 atoms (starting temperature 4000 K) at 35 to 560 K/ps, at the stated density. Of several coolings of each, the amorphous one of lowest energy was annealed by the learned potential PET-MAD. The amorphous ones were 6 from NEP89. VASP, in r²SCAN+rVV10 without spin, then relaxed each glass's atoms at 0 K. Springs hindered gas molecules from forming while it was hot. The density is an input. So fast a quench leaves far more dangling bonds than a real film has, and the composition may really crystallise or unmix.", "cell": "Number 6 of 6. One cell's values scatter about the glass's.", "atoms_in_the_cell": {"B": 13, "C": 75, "H": 41}, "structure": {"method": "A learned potential's quench, last relaxed in r²SCAN+rVV10 by our DFT code.", "cubic_cell_side_angstrom": 8.917, "positions_angstrom": {"B": [[7.28, 2.36, 3.83], [3.95, 6.62, 6.56], [4.86, 5.74, 4.2], [0.89, 5.47, 0.57], [2.52, 0.98, 1.18], [3.44, 2.4, 2.39], [1.76, 0.77, 4.64], [1.08, 3.19, 6.61], [3.83, 1.08, 5.37], [7.96, 2.91, 2.4], [5.13, 0.35, 3.6], [5.1, 6.73, 1.42], [4.51, 2.23, 7.81]], "C": [[5.08, 2.13, 5.3], [0.27, 5.54, 6.71], [0.39, 7.0, 6.5], [3.8, 0.85, 7.72], [2.77, 1.07, 6.65], [0.3, 1.84, 2.66], [4.51, 8.62, 4.9], [1.04, 4.6, 5.84], [7.13, 4.75, 0.64], [6.61, 6.9, 8.58], [5.95, 6.93, 6.19], [6.88, 8.07, 2.43], [7.03, 3.8, 1.74], [2.11, 5.55, 5.24], [3.51, 0.31, 0.15], [5.74, 1.84, 3.77], [5.07, 2.49, 2.44], [1.28, 3.16, 0.99], [7.84, 8.88, 6.65], [3.34, 7.72, 4.48], [8.09, 7.55, 6.81], [1.49, 0.3, 6.22], [4.35, 8.81, 2.31], [7.07, 6.57, 7.18], [5.56, 1.72, 1.15], [6.25, 1.71, 6.15], [8.76, 6.47, 1.12], [3.02, 0.55, 2.55], [5.64, 8.22, 5.84], [3.96, 7.29, 2.17], [7.03, 4.18, 6.22], [0.09, 0.86, 6.74], [2.44, 2.54, 6.59], [8.34, 8.15, 2.75], [6.6, 5.97, 3.33], [0.38, 1.33, 4.03], [1.18, 3.91, 3.46], [2.25, 5.75, 1.14], [0.4, 1.09, 1.48], [2.66, 6.96, 5.71], [8.62, 2.47, 4.81], [2.8, 3.3, 1.1], [0.56, 3.76, 4.64], [0.53, 4.08, 8.91], [3.28, 4.7, 1.22], [5.08, 5.83, 5.76], [5.67, 3.87, 2.3], [7.24, 2.72, 6.71], [5.56, 4.51, 6.32], [2.38, 8.67, 3.71], [5.76, 4.71, 3.52], [0.69, 3.17, 2.35], [3.98, 6.77, 8.07], [7.79, 5.12, 7.15], [8.85, 6.73, 2.68], [5.18, 6.66, 8.87], [8.68, 2.29, 6.31], [2.74, 7.16, 1.27], [8.52, 8.91, 4.05], [6.53, 0.38, 6.31], [7.31, 6.2, 0.86], [8.9, 8.71, 1.52], [5.68, 2.59, 8.78], [3.69, 3.27, 6.96], [1.23, 1.73, 0.56], [4.79, 0.41, 0.97], [7.93, 4.15, 8.49], [6.47, 6.68, 2.03], [1.53, 7.73, 6.23], [3.78, 6.66, 3.52], [8.05, 5.87, 3.62], [0.15, 7.8, 0.58], [4.6, 3.48, 5.77], [3.06, 7.78, 8.86], [7.15, 2.79, 8.21]], "H": [[1.73, 5.58, 2.09], [2.18, 7.8, 8.22], [0.07, 8.22, 4.73], [4.06, 4.86, 0.49], [2.92, 1.55, 4.55], [3.35, 5.88, 8.23], [3.73, 4.83, 2.2], [3.16, 2.94, 0.13], [5.29, 3.56, 0.13], [6.81, 7.98, 8.68], [6.12, 4.8, 0.22], [0.17, 0.89, 7.82], [6.59, 1.43, 1.35], [1.94, 7.75, 1.66], [4.04, 3.88, 4.92], [0.9, 5.51, 7.62], [3.48, 4.23, 7.42], [2.94, 4.95, 4.9], [1.94, 4.63, 3.28], [5.47, 8.66, 0.46], [2.94, 2.87, 3.36], [6.25, 4.08, 4.24], [1.18, 3.89, 8.03], [1.57, 5.87, 4.37], [2.33, 2.75, 5.5], [6.2, 6.72, 4.05], [4.53, 0.13, 7.36], [1.62, 8.03, 3.29], [0.49, 7.99, 8.5], [0.96, 6.68, 2.99], [7.71, 1.96, 8.64], [8.29, 6.18, 4.64], [5.39, 4.55, 7.4], [2.95, 6.0, 3.35], [1.27, 1.57, 8.42], [6.36, 8.28, 3.38], [7.42, 4.31, 5.23], [8.31, 4.85, 3.5], [7.53, 0.18, 4.44], [6.66, 8.84, 1.72], [5.14, 4.43, 1.58]]}}, "density": {"method": "It's an input.", "g_per_cm3": 2.54}, "pressure": {"method": "The static pressure at that density, in r²SCAN+rVV10 by our DFT code.", "known_error": "It was within 1.5 GPa of VASP's in 19 films. It depends on the quench, and isn't a prediction of a deposited film's stress.", "caution": "Some of these results are doubtful; see the notes after them.", "gpa": 21.5, "notes_on_the_results": {"caution": ["At this density the quenched network is strongly compressed, so the values below aren't those of a film that is free of stress."]}}, "thermal_conductivity": {"method": "Calculated by the harmonic theory of Allen and Feldman, in r²SCAN+rVV10 without spin, by our plane-wave PAW DFT code. That relaxed the cell's atoms again at its volume, to 0.003 eV/Å, and found its force constants by perturbation theory, at 500 eV and the k-point (¼, ¼, ¼). They were interpolated to 4×4×4 wavevectors. The long-ranged forces of the Born charges are left out in this cell, where the filled and empty levels at that k-point, which may be a defect's, lie within 0.5 eV, and the levels there are smeared by 0.05 eV. A mode's diffusivity sums its couplings to the others by the heat flux, and we gave that sum's delta function a Gaussian's standard deviation of 2.7 meV, which is four spacings of the lower half of the modes. The modes have Bose–Einstein statistics, and the structure is frozen at every temperature. Anharmonicity, the long free paths of sound waves, any electrons' heat and a film's interfaces are left out.", "known_error": "It failed its check, and can read far too low. For 17 films of silicon nitride, silicon and carbon at room temperature, it gave a median 0.7 of the measured value, and 0.4 to 1.0 for eight in ten. It told them apart no better than one constant does. Hydrogenated silicon came out at a third of the measured value, and a bulk diamond-like carbon at under a tenth. Three carbon films read 0.8 to 1.5 at room temperature, and 0.4 to 0.9 at 100 K.", "cautions": ["Some of these results are doubtful; see the notes after them."], "at_300_k_w_per_m_k": 1.7, "along_x_y_and_z_at_300_k_w_per_m_k": [1.72, 2.02, 1.36], "by_temperature_w_per_m_k": {"100 K": 0.424, "150 K": 0.783, "200 K": 1.13, "250 K": 1.44, "300 K": 1.7, "400 K": 2.1, "500 K": 2.36, "600 K": 2.54}, "notes_on_the_results": {"cautions": ["In this cell, halving or doubling the Gaussian changes the value at 300 K by 11%.", "In this cell, halving or doubling the Gaussian changes the value at 100 K by 34%."]}}, "run_times": ["r²SCAN+rVV10 relaxation, perturbation theory and Allen–Feldman sums in our DFT code (129 atoms): 373 s on 16 vCPUs (AMD EPYC)."]}